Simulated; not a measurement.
{"formula": "Bi2AlSe2BrCl4", "space_group": "P-1", "property": "dielectric response", "method": {"name": "r²SCAN perturbation theory for the field, and r²SCAN+rVV10 finite displacements for the vibrations, at 0 K", "program": "dft", "known_error": "In our tests of r²SCAN on salts of Pb or Bi, without spin–orbit coupling, the static permittivity was typically 17% from the measured one and up to 68% (12 crystals), and no electronic permittivity under 10 was compared with a measurement."}, "notes": ["The indices and the reflectance, at normal incidence, hold well below the gap and above the vibrations, and the polarisability is by Clausius and Mossotti's relation. A single permittivity is a mean over directions, and the single index and the reflectance follow from the mean electronic permittivity. The principal indices are listed lowest first, and the birefringence is their spread.", "Tensors have x along a and y in the plane of a and b, and a Born tensor is that of the atom at its site's listed position, with a row for each direction of the field. An element's sites are numbered in the structure's order.", "The listed frequencies are harmonic, at Γ and transverse, with each degenerate set given once. Stability away from Γ wasn't calculated.", "The remaining notes are on the crystal's structure and ground state.", "Without spin–orbit coupling, the gap in r²SCAN+rVV10 of a compound of Pb, Bi or Po can be far wider than the real one, as it is in PbTe and Bi₂Te₃.", "With spin–orbit coupling a gap in r²SCAN+rVV10 is usually too narrow, so it needn't be nearer the real one than the gap without."], "caution": "Some of these results are doubtful; see the notes after them.", "structure": {"cell": {"a": 6.827, "b": 8.217, "c": 11.319, "alpha": 68.86, "beta": 73.73, "gamma": 72.49}, "sites": [["Bi", "2i", 0.2786, 0.1208, 0.1235], ["Bi", "2i", 0.2788, 0.6133, 0.1309], ["Al", "2i", 0.1646, 0.2285, 0.4624], ["Se", "2i", 0.4316, 0.7103, 0.8652], ["Se", "2i", 0.4392, 0.2104, 0.8562], ["Br", "1a", 0, 0, 0], ["Br", "1c", 0, 0.5, 0], ["Cl", "2i", 0.051, 0.1534, 0.6668], ["Cl", "2i", 0.0604, 0.6487, 0.6618], ["Cl", "2i", 0.3353, 0.9888, 0.4095], ["Cl", "2i", 0.3493, 0.4229, 0.4154]], "relaxed_in": "r²SCAN+rVV10", "starting_structure": "a measured one from the Crystallography Open Database"}, "values": {"static_permittivity": 17.4, "electronic_permittivity": 5.63, "ionic_permittivity": 11.7, "refractive_index": 2.37, "principal_refractive_indices": [2.1, 2.342, 2.646], "birefringence": 0.546, "reflectance_below_the_gap": 0.166, "electronic_polarisability_Å3_per_formula_unit": 40.1, "static_permittivity_tensor": [[15.2, 3.6, -2.0], [3.6, 25.2, 0.6], [-2.0, 0.6, 11.7]], "electronic_permittivity_tensor": [[5.57, 0.45, -0.23], [0.45, 6.86, 0.07], [-0.23, 0.07, 4.47]], "born_charges_e": [{"site": "Bi1", "mean": 3.9, "tensor": [[3.61, 0.55, -0.05], [0.52, 5.12, 0.16], [-0.21, 0.11, 2.97]]}, {"site": "Bi2", "mean": 3.79, "tensor": [[3.42, 0.53, -0.25], [0.57, 4.96, -0.11], [-0.34, 0.03, 2.99]]}, {"site": "Al", "mean": 2.8, "tensor": [[2.04, 0.12, -0.36], [0.1, 2.42, 0.11], [-0.31, 0.04, 3.95]]}, {"site": "Se1", "mean": -1.47, "tensor": [[-1.14, -0.5, 0.45], [-0.53, -2.4, -0.14], [0.33, -0.13, -0.86]]}, {"site": "Se2", "mean": -1.55, "tensor": [[-1.12, -0.46, 0.48], [-0.44, -2.61, -0.14], [0.35, -0.08, -0.92]]}, {"site": "Br1", "mean": -2.55, "tensor": [[-3.57, -0.04, -1.23], [-0.06, -3.46, 0.34], [-0.28, 0.06, -0.62]]}, {"site": "Br2", "mean": -2.55, "tensor": [[-3.53, 0.08, -1.18], [0.1, -3.53, 0.42], [-0.29, 0.12, -0.59]]}, {"site": "Cl1", "mean": -1.37, "tensor": [[-0.77, 0, 0.62], [0, -0.83, -0.22], [0.56, -0.19, -2.49]]}, {"site": "Cl2", "mean": -1.14, "tensor": [[-1.05, 0.03, -0.01], [0.04, -0.91, 0.06], [-0.14, 0.1, -1.48]]}, {"site": "Cl3", "mean": -1.22, "tensor": [[-0.59, 0.09, 0.09], [0.07, -1.29, -0.27], [-0.13, -0.42, -1.79]]}, {"site": "Cl4", "mean": -1.19, "tensor": [[-0.84, -0.37, 0.25], [-0.35, -0.96, 0.17], [0.19, 0.43, -1.77]]}], "infrared_active_frequencies_cm-1": [38, 42, 47, 53, 65, 70, 73, 76, 76, 83, 90, 91, 99, 104, 107, 135, 151, 151, 157, 159, 168, 170, 171, 181, 185, 200, 345, 457, 477, 512], "permittivity_that_each_adds": [0.31, 0.03, 1.06, 0.03, 1.1, 4.26, 0.39, 0.38, 0.16, 1.47, 0.3, 0.62, 0.16, 0.04, 0.19, 0.0, 0.28, 0.19, 0.05, 0.02, 0.06, 0.04, 0.12, 0.02, 0.07, 0.03, 0.0, 0.09, 0.08, 0.16], "other_optical_frequencies_cm-1": [44, 52, 54, 58, 59, 67, 79, 88, 88, 90, 95, 104, 114, 145, 155, 156, 166, 171, 176, 182, 186, 187, 204, 345, 456, 485, 504], "highest_polar_longitudinal_frequency_cm-1": 541}, "ground_state": {"method": "r²SCAN+rVV10", "program": "dft", "energy_above_hull_meV_per_atom": 0, "magnetic_order": "none"}, "notes_on_the_results": {"notes": ["Light that passes straight through the layers has indices of 2.327 and 2.646, which differ by 0.319.", "For a field straight across the layers the static permittivity is 11.7. Of the 11.7 that the ions add to the mean permittivity, 4.26 comes from the vibration at 70 cm⁻¹ (kinetic energy 72% Br and 19% Bi), 1.47 from that at 83 cm⁻¹ (52% Br, 32% Cl and 13% Bi) and 1.10 from that at 65 cm⁻¹ (46% Br, 26% Cl and 23% Bi). The lowest vibration that adds 0.1 or more is at 38 cm⁻¹ (50% Cl, 27% Bi and 13% Al), and adds 0.31. The polar vibrations' mean frequency, weighted by what each adds and taken over inverse squares, is 70 cm⁻¹.", "The lowest optical vibration's kinetic energy is 50% Cl, 27% Bi and 13% Al, and the highest one's 69% Al and 31% Cl.", "With so narrow a gap the electronic permittivity can be far off.", "The structure's symmetry forbids piezoelectricity."]}, "run_times": {"this_property": ["r²SCAN+rVV10 finite-difference Γ-point phonons with their ground state (20 atoms, 30 k-points): 7.1 min on 16 vCPUs (AMD EPYC).", "r²SCAN DFPT permittivity and Born charges with their ground state (20 atoms, 30 k-points, 90-point k-mesh for the density and further k-points of its own for the field's response): 4.6 min on 16 vCPUs (AMD EPYC).", "Together these used 3.1 vCPU-hours."]}}